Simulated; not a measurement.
{"material": "amorphous SiO₂/largely crystalline HfO₂ with an oxide layer of 75% Pb and 25% Sc", "family": "dipole layers between amorphous silica and largely crystalline hafnia", "design": {"dopant": "Sc", "codopant": "Pb", "share": 75}, "added_cations_1e14_per_cm2": {"Pb": 5.44, "Sc": 1.81}, "method": "Learned potentials made this structure. NEP89 quenched the two films, and PET-MAD relaxed them, and then, with every mass set to 25 u, melted the middle of the stack at 5000 K, held it at 3200 K for 4.5 ps, cooled it to 1400 K in 9 ps and then to 100 K, and relaxed it. r²SCAN at 500 eV (PAW, Γ point, dipole correction) then relaxed it for up to 12 steps, towards 0.12 eV/Å. Atoms tagged 0 stayed where the potentials put them, and those tagged 2 moved as one body. The undoped stacks' and crystalline oxides' values were calculated beforehand in the DFT code, with the same PAW files. A threshold shift is the vacuum step of a blank, which is the same stack with a layer of HfO₂, less this stack's.", "check_against_measurements": "This method missed its check: for six elements, differences between mean shifts were 0.32 V off, where 0.25 was allowed and predicting no change gives 0.44. That supports a large change's direction, and not its size. The other quantities are unchecked. No measured shift was compared for Pb. Measured with Sc alone, in other stacks: −0.05 V for a whole film of its oxide, with fixed charge taken out (Adachi et al., ECS Transactions 11(4), 157, 2007).", "limits": "There is no silicon channel, gate metal or fixed charge, and the layer was put at the interface by hand. The potentials have no explicit long-range electrostatics. PET-MAD's energies favour large dipoles more than r²SCAN's do, so it probably exaggerates differences between layers. The slab's free faces can set its gap. The melt's height is fixed by an assumed volume for each oxide, which the added thickness mostly repeats.", "note": "This is one small glass. Its step scatters from glass to glass by 0.6 to 1.2 V, depending on the layer, so only the mean of many is a prediction. A state's shares are as the DFT code divides it among the atoms, and another division would give other shares.", "zero_of_the_shifts": "The blank only adds HfO₂ to HfO₂, which should shift nothing, yet its vacuum step lies 0.26 ± 0.05 V from that of the stack with no layer, for an unknown cause. So the zero of these shifts is unsure by about that much, and those from the blank were mostly more negative than the measured ones.", "threshold_shift_of_all_cells_V": {"mean": -0.781, "standard_error": 0.069, "cells": 127, "mean_from_the_stack_with_no_layer": -0.507}, "r2SCAN": {"vacuum_step_hafnia_less_silica_eV": -0.31, "slab_gap_eV": 2.507, "highest_filled_state_shares": {"Si": 0.0, "O": 0.73, "Hf": 0.06, "Pb": 0.21, "Sc": 0.0}, "lowest_empty_state_shares": {"Si": 0.02, "O": 0.34, "Hf": 0.0, "Pb": 0.63, "Sc": 0.0}, "threshold_shift_V": -1.199, "largest_force_left_eV_per_angstrom": 0.116, "dopants": {"Pb": {"effective_coordination_number": 3.54, "oxygen_bond_angstrom": 2.345, "share_of_its_oxygens_on_Si": 0.53, "share_of_its_oxygens_on_Hf": 0.58}, "Sc": {"effective_coordination_number": 4.74, "oxygen_bond_angstrom": 2.056, "share_of_its_oxygens_on_Si": 0.5, "share_of_its_oxygens_on_Hf": 0.5}}, "Si_O_Si_bridges": 40, "oxygens_on_one_Si": 16, "O_O_bonds": 0}, "structure_from_the_learned_potentials": {"cell_angstrom": [10.5, 10.5, 30.0], "elements": "Si O O O O O O Si O Si O O Si O Si Si O O O O O O O Si O Si Si Si O Si O O Si O Si O O O Si Si O O O O O O Si Si O O O O O O Si Si O O O O O Si Si O O O O Si O Si O Si O Hf Hf O Hf Hf Hf O O Hf Hf O O Hf Hf O Hf O O O O O O O Hf O Hf Hf O O O Hf O O O O O O Hf O O Hf O O O Hf O O O Hf O O O Hf O Hf O O O O O O O Hf Hf O Hf Hf O O O O Pb Sc O O O O O O Pb O O Pb O Pb Sc Pb Pb", "tags": "00010101010100010110011010101001110000010110100111100011001011001011111012222121222122121121212221111221221122111111122222211221112121211221211111111111111111111", "positions_angstrom": [[4.192, 7.309, 6.513], [10.113, 2.678, 7.189], [5.676, 0.878, 5.391], [1.167, 0.045, 12.641], [7.445, 2.252, 6.897], [3.561, 0.224, 11.567], [2.158, 2.069, 6.668], [4.377, 9.337, 11.74], [2.629, 6.923, 6.286], [10.092, 10.228, 12.72], [1.363, 6.406, 8.614], [2.68, 4.861, 10.385], [7.486, 5.762, 8.848], [6.693, 7.176, 8.734], [5.198, 10.013, 6.21], [9.309, 0.248, 9.728], [8.448, 8.192, 6.647], [7.745, 5.142, 10.284], [7.063, 8.183, 14.449], [10.499, 6.681, 6.246], [5.989, 3.708, 5.523], [4.977, 3.734, 11.464], [1.567, 6.961, 11.266], [3.377, 1.341, 7.463], [1.633, 6.824, 13.904], [1.363, 6.176, 6.986], [10.073, 0.113, 17.23], [5.959, 2.256, 6.274], [5.674, 9.652, 12.632], [1.162, 3.162, 7.349], [6.44, 9.789, 7.232], [3.846, 5.256, 15.455], [1.362, 5.778, 10.144], [0.378, 0.718, 9.471], [8.837, 1.728, 7.494], [5.156, 6.067, 6.154], [8.263, 9.516, 9.05], [6.666, 4.734, 7.894], [5.213, 7.354, 9.351], [9.019, 4.889, 11.317], [4.788, 8.552, 5.607], [9.422, 0.788, 13.724], [4.972, 5.997, 10.16], [4.737, 2.256, 7.374], [6.858, 0.831, 14.515], [1.644, 3.34, 8.905], [6.424, 5.077, 6.3], [8.371, 0.994, 14.952], [7.394, 8.266, 17.092], [3.009, 1.772, 13.742], [8.875, 6.053, 12.435], [8.926, 6.031, 8.164], [8.643, 1.626, 9.102], [3.774, 10.405, 6.88], [2.436, 1.078, 12.421], [7.775, 7.477, 15.757], [4.245, 7.67, 8.111], [7.83, 5.786, 5.799], [4.95, 8.607, 10.378], [1.404, 4.589, 6.663], [9.351, 7.379, 15.55], [2.556, 6.988, 12.594], [8.938, 6.659, 6.654], [8.978, 0.225, 6.882], [0.179, 1.639, 17.182], [2.813, 1.052, 8.961], [10.45, 5.022, 10.531], [1.618, 1.832, 9.712], [8.583, 3.456, 11.932], [4.1, 5.023, 11.149], [3.371, 8.38, 12.586], [8.029, 9.513, 7.439], [2.128, 7.114, 19.363], [9.578, 1.526, 24.182], [4.33, 9.36, 23.081], [0.831, 7.921, 24.606], [6.079, 1.525, 24.183], [7.891, 8.402, 19.004], [9.578, 6.776, 24.181], [4.299, 9.876, 20.969], [2.58, 8.243, 22.789], [7.828, 9.363, 23.084], [2.579, 6.772, 24.178], [4.338, 4.233, 20.973], [0.825, 5.48, 24.548], [0.829, 4.109, 23.08], [2.751, 5.422, 20.401], [7.824, 5.482, 24.554], [2.51, 0.388, 20.511], [0.783, 9.584, 20.85], [7.83, 2.675, 24.608], [4.449, 6.804, 20.5], [6.079, 2.995, 22.793], [2.864, 2.292, 17.186], [7.83, 7.924, 24.609], [4.328, 7.921, 24.607], [7.827, 4.112, 23.082], [2.73, 9.656, 18.943], [9.431, 0.615, 20.563], [4.492, 2.918, 18.378], [7.932, 9.527, 20.863], [2.579, 2.993, 22.787], [4.327, 2.672, 24.607], [6.211, 0.327, 20.44], [7.824, 0.233, 24.557], [9.567, 0.273, 22.597], [5.123, 3.373, 16.46], [8.571, 2.53, 15.448], [0.831, 2.671, 24.606], [2.574, 0.268, 22.596], [10.289, 3.504, 16.029], [9.576, 4.879, 14.765], [5.646, 4.643, 18.611], [0.858, 8.59, 19.023], [0.094, 4.186, 17.841], [7.208, 6.746, 19.702], [9.717, 7.541, 19.151], [0.829, 9.359, 23.08], [9.577, 8.247, 22.793], [6.074, 0.272, 22.597], [0.825, 0.23, 24.55], [4.329, 4.11, 23.08], [2.575, 5.518, 22.595], [3.101, 2.072, 19.761], [7.644, 4.286, 21.017], [6.079, 6.773, 24.182], [6.073, 5.522, 22.595], [6.063, 5.349, 20.492], [5.979, 9.27, 19.113], [9.326, 10.237, 18.689], [4.329, 0.23, 24.552], [1.558, 3.92, 15.359], [6.08, 8.246, 22.793], [5.618, 1.491, 19.013], [9.566, 5.522, 22.596], [5.314, 5.486, 16.782], [1.46, 2.854, 18.628], [9.578, 2.997, 22.793], [2.579, 1.523, 24.18], [4.222, 8.244, 19.171], [4.328, 5.479, 24.551], [7.818, 1.593, 20.554], [1.091, 4.308, 20.779], [0.643, 1.53, 19.979], [7.553, 4.212, 14.173], [3.351, 3.086, 15.35], [0.659, 9.427, 17.191], [8.891, 0.011, 16.131], [4.433, 7.153, 17.512], [7.028, 5.98, 15.876], [9.75, 8.687, 13.023], [1.849, 2.116, 11.271], [2.041, 6.148, 16.248], [9.207, 10.484, 11.303], [2.859, 4.439, 18.633], [6.67, 2.428, 11.102], [3.708, 5.835, 12.505], [7.559, 8.236, 12.205], [10.114, 6.759, 13.905], [9.484, 5.233, 19.994], [5.432, 9.758, 14.894]]}, "structure_after_r2SCAN": {"cell_angstrom": [10.5, 10.5, 30.0], "elements": "Si O O O O O O Si O Si O O Si O Si Si O O O O O O O Si O Si Si Si O Si O O Si O Si O O O Si Si O O O O O O Si Si O O O O O O Si Si O O O O O Si Si O O O O Si O Si O Si O Hf Hf O Hf Hf Hf O O Hf Hf O O Hf Hf O Hf O O O O O O O Hf O Hf Hf O O O Hf O O O O O O Hf O O Hf O O O Hf O O O Hf O O O Hf O Hf O O O O O O O Hf Hf O Hf Hf O O O O Pb Sc O O O O O O Pb O O Pb O Pb Sc Pb Pb", "tags": "00010101010100010110011010101001110000010110100111100011001011001011111012222121222122121121212221111221221122111111122222211221112121211221211111111111111111111", "positions_angstrom": [[4.192, 7.309, 6.513], [10.113, 2.678, 7.189], [5.676, 0.878, 5.391], [1.27, -0.012, 12.562], [7.445, 2.252, 6.897], [3.667, 0.224, 11.555], [2.158, 2.069, 6.668], [4.447, 9.319, 11.743], [2.629, 6.923, 6.286], [10.191, 10.22, 12.687], [1.363, 6.406, 8.614], [2.716, 4.847, 10.349], [7.486, 5.762, 8.848], [6.693, 7.176, 8.734], [5.198, 10.013, 6.21], [9.321, 0.253, 9.726], [8.448, 8.192, 6.647], [7.774, 5.18, 10.292], [7.2, 8.09, 14.38], [10.499, 6.681, 6.246], [5.989, 3.708, 5.523], [5.001, 3.683, 11.396], [1.611, 6.931, 11.274], [3.377, 1.341, 7.463], [1.727, 6.81, 13.914], [1.363, 6.176, 6.986], [10.208, 0.123, 17.17], [5.959, 2.256, 6.274], [5.757, 9.594, 12.624], [1.162, 3.162, 7.349], [6.44, 9.789, 7.232], [3.973, 5.204, 15.45], [1.394, 5.761, 10.139], [0.385, 0.726, 9.454], [8.837, 1.728, 7.494], [5.156, 6.067, 6.154], [8.263, 9.516, 9.05], [6.666, 4.734, 7.894], [5.213, 7.354, 9.351], [9.052, 4.889, 11.299], [4.788, 8.552, 5.607], [9.613, 0.84, 13.688], [4.991, 5.992, 10.149], [4.737, 2.256, 7.374], [7.041, 0.79, 14.361], [1.644, 3.34, 8.905], [6.424, 5.077, 6.3], [8.525, 1.001, 14.89], [7.496, 8.296, 17.009], [3.09, 1.745, 13.717], [8.948, 6.05, 12.426], [8.926, 6.031, 8.164], [8.643, 1.626, 9.102], [3.774, 10.405, 6.88], [2.518, 1.057, 12.397], [7.903, 7.443, 15.721], [4.245, 7.67, 8.111], [7.83, 5.786, 5.799], [4.992, 8.618, 10.358], [1.404, 4.589, 6.663], [9.485, 7.356, 15.557], [2.622, 6.962, 12.588], [8.938, 6.659, 6.654], [8.978, 0.225, 6.882], [0.288, 1.657, 17.147], [2.813, 1.052, 8.961], [10.482, 5.009, 10.509], [1.624, 1.834, 9.714], [8.635, 3.451, 11.908], [4.136, 4.987, 11.119], [3.436, 8.354, 12.564], [8.029, 9.513, 7.439], [2.291, 7.103, 19.335], [9.746, 1.472, 24.118], [4.498, 9.305, 23.017], [0.999, 7.866, 24.541], [6.247, 1.47, 24.118], [8.04, 8.373, 18.922], [9.746, 6.721, 24.116], [4.451, 9.815, 20.908], [2.748, 8.188, 22.724], [7.996, 9.308, 23.02], [2.748, 6.718, 24.114], [4.508, 4.189, 20.901], [0.994, 5.425, 24.483], [0.997, 4.054, 23.015], [2.926, 5.404, 20.354], [7.992, 5.428, 24.49], [2.663, 0.354, 20.449], [0.95, 9.537, 20.775], [7.998, 2.62, 24.544], [4.622, 6.765, 20.448], [6.247, 2.94, 22.728], [2.968, 2.294, 17.184], [7.998, 7.869, 24.544], [4.496, 7.866, 24.542], [7.996, 4.058, 23.018], [2.9, 9.64, 18.875], [9.582, 0.56, 20.504], [4.626, 2.878, 18.354], [8.095, 9.469, 20.788], [2.747, 2.938, 22.723], [4.495, 2.617, 24.542], [6.367, 0.277, 20.39], [7.992, 0.178, 24.492], [9.735, 0.219, 22.533], [5.25, 3.312, 16.428], [8.674, 2.532, 15.42], [1.0, 2.616, 24.542], [2.743, 0.214, 22.532], [10.407, 3.506, 16.017], [9.694, 4.867, 14.725], [5.817, 4.575, 18.567], [1.032, 8.575, 18.935], [0.242, 4.213, 17.808], [7.366, 6.701, 19.588], [9.881, 7.551, 19.042], [0.998, 9.304, 23.016], [9.746, 8.192, 22.729], [6.242, 0.217, 22.532], [0.994, 0.175, 24.485], [4.497, 4.055, 23.015], [2.744, 5.464, 22.531], [3.227, 2.061, 19.732], [7.827, 4.261, 20.947], [6.247, 6.718, 24.117], [6.241, 5.467, 22.53], [6.238, 5.31, 20.427], [6.135, 9.235, 19.064], [9.456, 10.23, 18.611], [4.498, 0.175, 24.488], [1.664, 3.898, 15.333], [6.248, 8.191, 22.729], [5.739, 1.44, 18.98], [9.735, 5.468, 22.531], [5.451, 5.429, 16.762], [1.581, 2.87, 18.64], [9.747, 2.942, 22.729], [2.747, 1.469, 24.115], [4.38, 8.216, 19.135], [4.497, 5.424, 24.487], [7.974, 1.535, 20.517], [1.267, 4.246, 20.687], [0.789, 1.485, 19.939], [7.676, 4.207, 14.156], [3.462, 3.053, 15.342], [0.822, 9.462, 17.121], [9.032, 0.008, 16.061], [4.594, 7.104, 17.49], [7.171, 5.947, 15.882], [9.828, 8.688, 13.007], [1.902, 2.102, 11.266], [2.188, 6.09, 16.285], [9.25, 10.482, 11.3], [3.026, 4.45, 18.576], [6.69, 2.318, 11.294], [3.747, 5.787, 12.483], [7.671, 8.191, 12.134], [10.219, 6.749, 13.893], [9.662, 5.272, 19.973], [5.636, 9.713, 14.885]]}, "run_times": ["melt and quench of 2 cells with the learned potential PET-MAD, 64 runs (161 atoms): 2,574 to 8,389 s each on 4 vCPUs (AMD EPYC, Intel Xeon).", "r²SCAN relaxation, 128 runs (161 atoms): 114 to 1,259 s each on 16 vCPUs (AMD EPYC, Intel Xeon).", "HSE06 single point, 4 runs (161 atoms): 429 to 962 s each on 16 vCPUs (AMD EPYC, Intel Xeon)."]}